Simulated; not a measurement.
{"formula": "BaCu2GeS4", "space_group": "P3_121", "property": "electronic permittivity and Born charges", "method": {"name": "HSE06 perturbation theory, with the ions held, on the structure from r²SCAN", "program": "dft", "known_error": "In our tests of HSE06 on 19 crystals without moments, the electronic permittivity was typically 2% from the measured one, and at worst 35% too low."}, "notes": ["The indices and the reflectance, at normal incidence, hold well below the gap and above the vibrations, and the polarisability is by Clausius and Mossotti's relation. A single permittivity is a mean over directions, and the single index and the reflectance follow from the mean electronic permittivity. The principal indices are listed lowest first, and the birefringence is their spread.", "Tensors have x along a and y in the plane of a and b, and a Born tensor is that of the atom at its site's listed position, with a row for each direction of the field. An element's sites are numbered in the structure's order.", "The structure's stability wasn't tested in HSE06.", "The remaining notes are on the crystal's structure and ground state.", "A measured crystal that otherwise matches it is reported with a distortion to a lower symmetry, which the calculated one lacks.", "r²SCAN puts Cu's and Ag's filled d levels too high, so such a compound's gap is typically 0.6 to 1.1 eV too narrow, and can close."], "caution": "Some of these results are doubtful; see the notes after them.", "structure": {"cell": {"a": 6.229, "c": 15.446}, "sites": [["Ba", "3a", 0.4318, 0, "1/3"], ["Cu", "6c", 0.0684, 0.4218, 0.4221], ["Ge", "3b", 0.2886, 0, "5/6"], ["S", "6c", 0.0461, 0.5306, 0.0528], ["S", "6c", 0.0944, 0.7632, 0.498]], "relaxed_in": "r²SCAN", "starting_structure": "a measured one from the Crystallography Open Database"}, "values": {"electronic_permittivity": 6.04, "refractive_index": 2.46, "principal_refractive_indices": [2.455, 2.455, 2.461], "birefringence": 0.006, "reflectance_below_the_gap": 0.178, "electronic_polarisability_Å3_per_formula_unit": 25.9, "electronic_permittivity_tensor": [[6.03, 0, 0], [0, 6.03, 0], [0, 0, 6.06]], "born_charges_e": [{"site": "Ba", "mean": 2.78, "tensor": [[2.29, 0, 0], [0, 3.09, -0.52], [0, -0.18, 2.96]]}, {"site": "Cu", "mean": 0.77, "tensor": [[0.75, 0.08, -0.03], [0, 0.69, -0.01], [-0.04, -0.11, 0.87]]}, {"site": "Ge", "mean": 2.88, "tensor": [[2.74, 0, 0], [0, 3.28, 0.57], [0, 0.32, 2.64]]}, {"site": "S1", "mean": -1.82, "tensor": [[-1.82, -0.01, -0.19], [0.07, -1.59, 0.33], [-0.22, 0.44, -2.06]]}, {"site": "S2", "mean": -1.78, "tensor": [[-2.28, -0.1, 0.06], [0.03, -1.45, 0.16], [0.14, 0.12, -1.61]]}]}, "ground_state": {"method": "r²SCAN", "program": "dft", "energy_above_hull_meV_per_atom": 0, "magnetic_order": "none"}, "notes_on_the_results": {"notes": ["Where the gap without exact exchange is narrow or closed, as it is here, HSE06's electronic permittivity can be far off.", "The remaining notes are on the crystal's structure and ground state.", "The crystal's relaxation began in space group P3_1 with 24 atoms in the primitive cell, and ended within 0.03 Å of the higher symmetry of space group P3_121."]}, "run_times": {"this_property": ["HSE06 single point (24 atoms, 36 k-points): 93 s on 16 vCPUs (AMD EPYC).", "HSE06 DFPT permittivity and Born charges with their ground state (24 atoms, 36 k-points, further k-points of its own for the field's response): 3.5 min on 32 vCPUs (AMD EPYC).", "Together these used 2.3 vCPU-hours."]}}